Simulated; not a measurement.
{"material": "amorphous B₄₂Si₃₀N₁₉O₉ at 2.638 g/cm³", "nominal_atomic_percent": {"B": 42.0, "N": 19.0, "O": 9.0, "Si": 30.0}, "how_its_cells_were_made": "Learned potentials (NEPs) cooled 6 melts of about 100 atoms (starting temperature 3400 to 3900 K) at 7.7 to 33 K/ps, at the stated density. Of several coolings of each, the amorphous one of lowest energy was annealed by the learned potential PET-MAD. The amorphous ones were 6 from NEP89. VASP, in r²SCAN+rVV10 without spin, then relaxed each glass's atoms at 0 K. Springs hindered gas molecules from forming while it was hot. The density is an input. So fast a quench leaves far more dangling bonds than a real film has, and the composition may really crystallise or unmix.", "cell": "Number 2 of 6. One cell's values scatter about the glass's.", "atoms_in_the_cell": {"B": 43, "N": 19, "O": 9, "Si": 31}, "structure": {"method": "A learned potential's quench, last relaxed in r²SCAN+rVV10 by our DFT code.", "cubic_cell_side_angstrom": 10.319, "positions_angstrom": {"B": [[2.34, 7.7, 3.39], [0.14, 1.36, 4.18], [3.6, 6.85, 4.24], [5.5, 2.55, 9.2], [0.12, 4.15, 1.95], [4.91, 0.22, 6.13], [9.05, 8.01, 1.74], [1.26, 2.81, 4.43], [10.28, 6.31, 8.0], [8.94, 1.95, 9.54], [7.84, 9.14, 1.75], [0.94, 10.23, 4.71], [5.53, 5.4, 0.77], [7.32, 0.27, 8.97], [3.36, 4.43, 2.47], [6.74, 8.4, 8.47], [5.08, 4.93, 2.38], [3.53, 6.87, 6.03], [9.3, 9.63, 2.48], [1.92, 1.03, 1.92], [1.72, 10.1, 7.66], [7.46, 3.6, 8.74], [4.83, 9.53, 9.35], [9.92, 2.73, 4.78], [0.4, 0.38, 2.76], [7.97, 9.61, 6.85], [4.82, 7.63, 5.27], [2.91, 4.11, 8.29], [3.76, 3.01, 10.3], [8.27, 6.84, 4.6], [6.9, 4.49, 0.42], [2.45, 5.83, 3.45], [4.05, 5.25, 3.87], [5.88, 6.52, 2.03], [5.67, 1.69, 6.64], [1.06, 8.4, 4.47], [4.68, 1.63, 0.03], [1.64, 6.94, 0.39], [10.12, 10.04, 6.0], [0.25, 9.88, 8.78], [6.99, 1.96, 2.59], [4.09, 8.08, 8.88], [4.18, 4.35, 0.93]], "N": [[8.98, 3.52, 5.55], [10.25, 2.02, 10.11], [6.87, 7.34, 9.42], [0.31, 10.09, 7.36], [7.23, 8.42, 7.11], [3.11, 3.79, 6.88], [1.14, 7.14, 7.75], [1.63, 0.26, 9.1], [7.21, 4.9, 8.2], [9.51, 6.45, 9.21], [6.2, 9.68, 9.05], [8.64, 2.91, 8.46], [2.61, 3.06, 9.32], [2.57, 9.34, 6.84], [9.89, 5.29, 7.03], [6.31, 2.26, 5.49], [7.87, 1.05, 10.01], [0.73, 2.62, 7.47], [6.62, 3.26, 9.92]], "O": [[8.8, 9.78, 5.76], [4.1, 0.31, 9.98], [8.01, 0.29, 7.77], [6.54, 9.4, 1.57], [5.57, 10.3, 4.7], [9.93, 9.1, 9.61], [4.18, 1.94, 3.74], [5.77, 2.39, 7.85], [3.1, 5.38, 8.69]], "Si": [[2.54, 10.26, 0.36], [2.46, 6.9, 8.95], [7.19, 3.74, 5.22], [7.86, 5.98, 9.37], [1.8, 7.72, 6.25], [5.19, 8.35, 1.96], [4.52, 9.07, 4.0], [10.12, 7.62, 0.12], [2.79, 2.55, 3.04], [2.86, 0.46, 5.72], [7.81, 6.63, 2.64], [1.71, 5.36, 1.52], [2.81, 8.19, 1.34], [8.75, 1.13, 2.89], [6.78, 7.26, 5.82], [5.28, 7.0, 10.03], [5.75, 1.53, 4.01], [9.47, 5.47, 5.32], [9.66, 3.6, 7.25], [0.77, 4.72, 3.85], [2.35, 9.77, 3.37], [0.28, 2.19, 1.51], [4.09, 4.98, 5.99], [1.26, 2.1, 9.02], [6.78, 3.92, 2.88], [4.27, 8.71, 6.96], [2.01, 2.62, 6.26], [6.33, 5.22, 6.73], [9.56, 8.07, 3.74], [8.61, 4.81, 1.5], [6.59, 1.71, 0.7]]}}, "density": {"method": "It's an input.", "g_per_cm3": 2.64}, "pressure": {"method": "The static pressure at that density, in r²SCAN+rVV10 by our DFT code.", "known_error": "It was within 1.5 GPa of VASP's in 19 films. It depends on the quench, and isn't a prediction of a deposited film's stress.", "gpa": 2.7}, "thermal_conductivity": {"method": "Calculated by the harmonic theory of Allen and Feldman, in r²SCAN+rVV10 without spin, by our plane-wave PAW DFT code. That relaxed the cell's atoms again at its volume, to 0.003 eV/Å, and found its force constants by perturbation theory, at 500 eV and the k-point (¼, ¼, ¼). They were interpolated to 4×4×4 wavevectors. The long-ranged forces of the Born charges are left out in this cell, where the filled and empty levels at that k-point, which may be a defect's, lie within 0.5 eV, and the levels there are smeared by 0.05 eV. A mode's diffusivity sums its couplings to the others by the heat flux, and we gave that sum's delta function a Gaussian's standard deviation of 1.7 meV, which is four spacings of the lower half of the modes. The modes have Bose–Einstein statistics, and the structure is frozen at every temperature. Anharmonicity, the long free paths of sound waves, any electrons' heat and a film's interfaces are left out.", "known_error": "It failed its check, and can read far too low. For 17 films of silicon nitride, silicon and carbon at room temperature, it gave a median 0.7 of the measured value, and 0.4 to 1.0 for eight in ten. It told them apart no better than one constant does. Hydrogenated silicon came out at a third of the measured value, and a bulk diamond-like carbon at under a tenth. Three carbon films read 0.8 to 1.5 at room temperature, and 0.4 to 0.9 at 100 K.", "cautions": ["Some of these results are doubtful; see the notes after them."], "at_300_k_w_per_m_k": 1.05, "along_x_y_and_z_at_300_k_w_per_m_k": [1.06, 1.04, 1.04], "by_temperature_w_per_m_k": {"100 K": 0.472, "150 K": 0.705, "200 K": 0.865, "250 K": 0.974, "300 K": 1.05, "400 K": 1.14, "500 K": 1.2, "600 K": 1.23}, "notes_on_the_results": {"cautions": ["In this cell, halving or doubling the Gaussian changes the value at 100 K by 17%."]}}, "run_times": ["r²SCAN+rVV10 relaxation, perturbation theory and Allen–Feldman sums in our DFT code (102 atoms): 462 s on 16 vCPUs (AMD EPYC)."]}